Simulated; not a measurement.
{"formula": "MgFeRhPt", "space_group": "F-43m", "property": "plasma frequency and Fermi velocity", "method": {"name": "r²SCAN", "program": "The DFT code and BoltzTraP2 26.3.1", "known_error": "In our tests on 28 metals, its plasma frequencies missed the measured ones by 13% in the median and were mostly too high, most of all in the magnets Fe and FeSn, at 1.7 and 2.6 times the measured."}, "notes": ["BoltzTraP2 interpolated the bands from 120 irreducible k-points. The sums over the Fermi surface are at 300 K, without spin–orbit coupling. The plasma frequency is Drude's, unscreened. All electrons are taken to have one mean free path λ, which isn't calculated. Correlations that make electrons heavier are left out.", "These are the figures of the magnetic order that is given, and can change much with that order.", "The remaining notes are on the crystal's structure and ground state.", "r²SCAN puts the magnetic metals Cr, Fe and Co too low in energy beside many of their compounds, so one that has been made can seem unstable, most of all where that element is among its competing phases.", "The magnetic orders were compared without spin–orbit coupling, which is strong on Rh, and can change which is lowest.", "r²SCAN can give a metal moments that are too large, or that the real one lacks, and can choose the wrong order."], "caution": "The crystal's structure or ground state is in some doubt; see the notes after the results.", "values": {"plasma_frequency_eV": 4.8, "rms_fermi_velocity_1e5_m_per_s": 3.78, "resistivity_times_mean_free_path_1e-16_ohm_m2": 12.7, "spin_polarisation_of_current_percent": 71}, "structure": {"cell": {"a": 6.114}, "sites": [["Mg", "4a", 0, 0, 0], ["Fe", "4b", 0.5, 0.5, 0.5], ["Rh", "4c", 0.25, 0.25, 0.25], ["Pt", "4d", 0.75, 0.75, 0.75]], "relaxed_in": "r²SCAN", "starting_structure": "a calculated one from the Alexandria database"}, "ground_state": {"method": "r²SCAN", "program": "dft", "energy_above_hull_meV_per_atom": 80, "magnetic_order": "ferromagnetic"}, "notes_on_the_results": {"notes": ["The mean plasma frequency is 4.44 eV for the majority spin and 1.82 eV for the minority spin, which add in squares. In these sums the two spins have 0.13 and 0.75 states per eV and atom, with root-mean-square velocities of 9.05 and 1.55 × 10⁵ m/s. With one relaxation time, the current's spin polarisation is 71%, in favour of the majority spin.", "The remaining notes are on the crystal's structure and ground state.", "Spin–orbit coupling takes the ground state's density of states at the Fermi level from 0.83 to 0.66 per eV per atom. So large a change may come from a sharp peak, and is then unreliable."]}, "run_times": {"this_property": ["r²SCAN single point with band energies, 3 runs (4 atoms, 15×15×15 k-mesh, spin-polarised): from 23 s (bands at 56 k-points) to 43 s (bands at 320 k-points) on 4 vCPUs, summing to 93 s.", "BoltzTraP2, band interpolation and Boltzmann transport, 2 runs (4 atoms, 6 bands): 14 s (56 irreducible k-points) and 14 s (120 irreducible k-points) on 4 vCPUs (Intel Xeon).", "Together these used 8.1 vCPU-minutes."]}}